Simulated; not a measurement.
{"formula": "K4LiPu3O12", "space_group": "Im-3m", "property": "effective masses", "method": {"name": "r²SCAN without spin–orbit coupling or phonons, as the bare bands' conductivity masses, averaged over each edge's carriers at 300 K", "program": "The DFT code and BoltzTraP2 26.3.1"}, "notes": ["The distance to the next band is the least at one k-point, among the states within 0.1 eV of the edge.", "The masses are averaged over magnetic domains.", "A density-of-states mass is that of one band with both spins which would hold as many carriers.", "The moments are held in their order, which a real crystal may have lost at 300 K. Another order, even of nearly the same energy, can halve or double a heavy mass.", "The calculated cell is nearly 4 copies of a smaller one. That folds the bands, so the next band can be the same one, brought from another wavevector.", "In reality an actinide's 5f bands are much changed by spin–orbit coupling and by correlation, which are left out, so the figures for any edge that is made of them are only a rough guide.", "The remaining notes are on the crystal's structure and ground state.", "A partly filled 5f shell has several states in r²SCAN, and a calculation can end in one that is up to 0.1 eV per atom above the lowest, with another gap and another ranking of the magnetic orders.", "r²SCAN puts the filled 5f levels of plutonium too high and the empty ones too low, so the real gap may be much wider than r²SCAN's, as it was by 1.5 to 2 eV in our tests of three dioxides.", "The ground state's two gaps alone don't show whether spin–orbit coupling has inverted the bands.", "With spin–orbit coupling a gap in r²SCAN is usually too narrow, unless the bands are inverted, so it needn't be nearer the real one than the gap without.", "r²SCAN can choose the wrong magnetic order, or give one to a crystal that really has none."], "caution": "Some of these results are doubtful; see the notes after them.", "structure": {"cell": {"a": 8.461}, "sites": [["K", "8c", 0.25, 0.25, 0.25], ["Li", "2a", 0, 0, 0], ["Pu", "6b", 0, 0.5, 0.5], ["O", "12d", 0.25, 0, 0.5], ["O", "12e", 0.2792, 0, 0]], "relaxed_in": "r²SCAN", "starting_structure": "a calculated one from the Alexandria database"}, "values": {"electron_mass_mₑ": 1.9, "electron_density_of_states_mass_mₑ": 1.2, "effective_density_of_conduction_states_at_300_K_per_cm3": 3.1e+19, "distance_to_the_next_conduction_band_of_its_spin_eV": 0.55, "distance_to_the_conduction_bottom_of_the_other_spin_eV": 0.45, "hole_mass_mₑ": 4.8, "hole_density_of_states_mass_mₑ": 3.9, "effective_density_of_valence_states_at_300_K_per_cm3": 1.9e+20, "distance_to_the_next_valence_band_of_its_spin_eV": 0.01, "distance_to_the_valence_top_of_the_other_spin_eV": 1.01}, "ground_state": {"method": "r²SCAN", "program": "dft", "energy_above_hull_meV_per_atom": 0, "magnetic_order": "ferrimagnetic", "kind_of_order_is_decided_in_this_method": false}, "notes_on_the_results": {"notes": ["Spin–orbit coupling, which is left out, takes much of r²SCAN's gap, so the real masses may be far from these, and even several times lighter.", "The gap of these bands, 0.27 eV, is well under HSE06's, 2.27, so their edges may be other states than the real ones, or have other shapes.", "The remaining notes are on the crystal's structure and ground state.", "The ground state's moments on plutonium are the spins alone, without the orbital moments that spin–orbit coupling brings. The real moments on plutonium, and their order, may be quite different, or they may vanish.", "The magnetic order is undecided, since the lowest states are too close to rank with confidence.", "The gap depends on the order: in r²SCAN and on the same k-points, another state, with opposed spins and no net moment, has a gap that is 0.23 eV wider.", "In its magnetic order, a distortion shifts atoms by up to 0.06 Å, which is averaged out in the structure that is given."], "on_the_method": {"known_error": "We have no test on magnets or on bands as narrow as its holes', whose masses depend strongly on the functional, and whose real carriers often hop as small polarons."}}, "run_times": {"this_property": ["r²SCAN single point with band energies, 5 runs (20 atoms, 8×8×8 k-mesh, spin-polarised): from 22 s (bands at 19 k-points) to 2.5 min (bands at 320 k-points) on 16 vCPUs, summing to 5.9 min.", "BoltzTraP2, band interpolation and Boltzmann transport (20 atoms, 5 bands, 167 irreducible k-points): 3 s on 4 vCPUs (AMD EPYC).", "Together these used 95 vCPU-minutes."]}}